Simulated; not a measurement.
{"formula": "Pt3Bi2S2", "space_group": "I2_13", "property": "phonon spectrum", "method": {"name": "harmonic phonons by finite displacements in r²SCAN", "program": "Our DFT code for the forces and phonopy 4.13 for the interpolation, with our own scripts for the force constants and sums", "known_error": "In our tests of r²SCAN, 11 of 136 crystals with a measured structure had an imaginary mode, and in 7 crystals whose lowest mode was at 20i to 73i cm⁻¹, VASP's lay within 9 cm⁻¹ of it."}, "notes": ["The force constants are from frozen waves at 3 distinct wavevectors, on a superlattice that is at least 14 Å across. The softest waves were calculated again with more k-points.", "The electrons are smeared by 0.15 eV, which weakens any anomaly that comes from the Fermi surface.", "The zone's boundary is listed only where a wave doubles the cell.", "The k-points can move a metal's low modes far: in our tests a denser mesh raised one by half in one metal, and made a large imaginary one real in another.", "The dispersion's lines are in the reciprocal axes of the conventional cell, and run from Γ up to the wave that doubles the primitive cell. A point with * is interpolated, which is least sure for the lowest branches, and can make a real mode imaginary.", "A negative frequency is an imaginary one.", "The vibrations are calculated without spin–orbit coupling, which can shift them with such heavy atoms."], "caution": "Some of these results are doubtful; see the notes after them.", "structure": {"cell": {"a": 8.495}, "sites": [["Pt", "12b", 0.2916, 0, 0.25], ["Bi", "8a", 0.0087, 0.0087, 0.0087], ["S", "8a", 0.273, 0.273, 0.273]], "relaxed_in": "r²SCAN", "starting_structure": "a measured one from the Crystallography Open Database"}, "values": {"has_imaginary_modes": null, "highest_frequency_cm-1": 352, "optical_frequencies_at_gamma_cm-1": [26, 26, 26, 42, 42, 42, 51, 51, 56, 56, 56, 58, 88, 88, 88, 97, 100, 100, 100, 110, 110, 110, 119, 119, 123, 123, 123, 297, 297, 297, 314, 314, 314, 329, 329, 335, 335, 335, 352], "frequencies_at_zone_boundary_cm-1": {"H": [-6, 15, 15, 33, 33, 33, 44, 53, 53, 53, 56, 56, 56, 67, 67, 81, 83, 83, 83, 93, 93, 93, 118, 118, 118, 121, 121, 128, 128, 128, 289, 305, 305, 305, 308, 308, 321, 321, 321, 343, 343, 343], "N": [20, 23, 27, 33, 34, 35, 42, 43, 48, 50, 58, 59, 65, 66, 71, 74, 75, 79, 83, 95, 98, 102, 113, 118, 118, 119, 121, 122, 125, 127, 294, 299, 305, 307, 311, 311, 326, 327, 330, 333, 341, 347]}, "dispersion_cm-1": {"(ζ, 0, 0)": {"ζ = 0": [0, 0, 0, 26, 26, 26, 42, 42, 42, 51, 51, 56, 56, 56, 58, 88, 88, 88, 97, 100, 100, 100, 110, 110, 110, 119, 119, 123, 123, 123, 297, 297, 297, 314, 314, 314, 329, 329, 335, 335, 335, 352], "ζ = 1/2*": [10, 16, 22, 24, 37, 39, 45, 47, 48, 51, 53, 57, 59, 64, 65, 74, 81, 83, 89, 93, 100, 102, 113, 114, 119, 121, 121, 124, 124, 125, 292, 300, 302, 309, 312, 312, 325, 327, 327, 336, 341, 348], "ζ = 1": [-6, 15, 15, 33, 33, 33, 44, 53, 53, 53, 56, 56, 56, 67, 67, 81, 83, 83, 83, 93, 93, 93, 118, 118, 118, 121, 121, 128, 128, 128, 289, 305, 305, 305, 308, 308, 321, 321, 321, 343, 343, 343]}, "(ζ, ζ, 0)": {"ζ = 0": [0, 0, 0, 26, 26, 26, 42, 42, 42, 51, 51, 56, 56, 56, 58, 88, 88, 88, 97, 100, 100, 100, 110, 110, 110, 119, 119, 123, 123, 123, 297, 297, 297, 314, 314, 314, 329, 329, 335, 335, 335, 352], "ζ = 1/4*": [12, 17, 21, 26, 34, 35, 41, 43, 44, 48, 53, 57, 59, 61, 63, 81, 83, 87, 90, 94, 102, 102, 111, 115, 116, 120, 121, 122, 122, 124, 294, 297, 301, 311, 313, 314, 327, 328, 331, 334, 339, 350], "ζ = 1/2": [20, 23, 27, 33, 34, 35, 42, 43, 48, 50, 58, 59, 65, 66, 71, 74, 75, 79, 83, 95, 98, 102, 113, 118, 118, 119, 121, 122, 125, 127, 294, 299, 305, 307, 311, 311, 326, 327, 330, 333, 341, 347]}, "(ζ, ζ, ζ)": {"ζ = 0": [0, 0, 0, 26, 26, 26, 42, 42, 42, 51, 51, 56, 56, 56, 58, 88, 88, 88, 97, 100, 100, 100, 110, 110, 110, 119, 119, 123, 123, 123, 297, 297, 297, 314, 314, 314, 329, 329, 335, 335, 335, 352], "ζ = 1/2*": [28, 28, 35, 35, 35, 35, 47, 47, 51, 51, 52, 52, 58, 58, 74, 74, 76, 76, 97, 97, 98, 98, 110, 110, 120, 120, 121, 121, 128, 128, 298, 298, 308, 308, 310, 310, 327, 327, 329, 329, 344, 344], "ζ = 1": [-6, 15, 15, 33, 33, 33, 44, 53, 53, 53, 56, 56, 56, 67, 67, 81, 83, 83, 83, 93, 93, 93, 118, 118, 118, 121, 121, 128, 128, 128, 289, 305, 305, 305, 308, 308, 321, 321, 321, 343, 343, 343]}}, "density_of_states": {"bin_width_cm-1": 20, "percent_of_modes": [3, 11, 16, 10, 9, 12, 10, 0, 0, 0, 0, 0, 0, 0, 4, 10, 10, 4], "percent_imaginary": "<0.1"}, "mean_frequency_cm-1": null, "zero_point_energy_meV_per_atom": null, "vibrational_entropy_J_per_K_mol_atoms": null, "isochoric_heat_capacity_J_per_K_mol_atoms": null}, "ground_state": {"method": "r²SCAN", "program": "our DFT code", "energy_above_hull_meV_per_atom": 51, "magnetic_order": "none"}, "notes_on_the_results": {"notes": ["It isn't settled whether any mode is imaginary. The lowest calculated mode is 6i cm⁻¹ at H. That mode's stiffness is within the calculation's noise of zero. It has 62% of its kinetic energy on Bi and 30% on Pt.", "The sums over the modes don't count as values, since they need every mode to be real, which is in doubt. With every imaginary mode taken as a real one of the same size, the sums over the zone give a mean frequency of 144 cm⁻¹, a zero-point energy of 26.8 meV per atom, and at 298 K an entropy of 43.5 and a heat capacity of 23.5 J/(K·mol of atoms). The lowest gap in the spectrum runs from 128 to 289 cm⁻¹.", "The remaining notes are on the crystal's structure and ground state.", "Learned potentials relaxed some other structures of this formula and put them higher, and DFT didn't calculate them, so one may still be lower.", "Spin–orbit coupling takes the ground state's density of states at the Fermi level from 0.19 to 0.25 per eV per atom."]}, "run_times": {"this_property": ["Our DFT code, r²SCAN single point (14 atoms, 256 k-points): 33 s on 4 vCPUs (AMD EPYC).", "Our DFT code, r²SCAN single point, 59 runs: from 26 s (14 atoms, 256 k-points) to 3.8 min (28 atoms, 432 k-points) on 16 vCPUs (AMD EPYC), summing to 1.8 h.", "phonopy, phonon spectrum and thermal properties from given force constants (14 atoms): 2 s on 4 vCPUs (AMD EPYC).", "phonopy, phonon density of states from given force constants (14 atoms): 2 s on 4 vCPUs (AMD EPYC).", "phonopy, phonon dispersion from given force constants (14 atoms): 2 s on 4 vCPUs (AMD EPYC).", "Together these used 29 vCPU-hours."]}}